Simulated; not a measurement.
{"formula": "Si2Se", "space_group": "Cmcm", "property": "effective masses", "method": {"name": "HSE06 without spin–orbit coupling or phonons, as the bare bands' conductivity masses, averaged over each edge's carriers at 300 K", "program": "dft"}, "notes": ["Coordinates of k are in the reciprocal axes of the conventional cell."], "caution": "Some of these results are doubtful; see the notes after them.", "values": {"electron_mass_mₑ": 0.32, "electron_mass_in_the_lightest_direction_mₑ": 0.14, "electron_mass_in_the_heaviest_direction_mₑ": 22, "electron_density_of_states_mass_mₑ": 0.86, "effective_density_of_conduction_states_at_300_K_per_cm3": 2e+19, "hole_mass_mₑ": 0.32, "hole_mass_in_the_lightest_direction_mₑ": 0.15, "hole_mass_in_the_heaviest_direction_mₑ": 2.3, "hole_density_of_states_mass_mₑ": 0.54, "effective_density_of_valence_states_at_300_K_per_cm3": 9.9e+18}, "structure": {"cell": {"a": 3.909, "b": 19.45, "c": 3.606}, "sites": [["Si", "4c", 0, 0.0371, 0.25], ["Si", "4c", 0, 0.6048, 0.25], ["Se", "4c", 0, 0.3201, 0.25]], "relaxed_in": "r²SCAN+rVV10", "starting_structure": "a calculated one from the Alexandria database"}, "ground_state": {"method": "r²SCAN+rVV10", "program": "dft", "energy_above_hull_meV_per_atom": 53, "magnetic_order": "none"}, "notes_on_the_results": {"notes": ["Electrons at 300 K, from the DFT code's levels in HSE06, without spin–orbit coupling, which in r²SCAN hardly moves the levels near the edge. The sums are on a k-mesh of 15,232 points, which is filled where there are carriers. HSE06's levels were found at 72 distinct points, and give a gap of 0.50 eV. The electrons lie in one valley at the zone-boundary point k = (0, 1, 0). The valley that holds the edge is spread out in k, with states within 26 meV of the edge up to 0.20 Å⁻¹ from it.", "Over all their valleys, the conductivity mass is 0.14 mₑ along a, 0.49 along c and 22.2 along b, with a harmonic mean of 0.32. Within the layers the mass runs from 0.14 mₑ along a to 0.49 along c, with a harmonic mean of 0.21. The density-of-states mass is 0.86 mₑ, and so the complexity factor is 4.5, which is that mass over the conductivity mass's harmonic mean in all three directions, both unrounded, to the power 3/2. Among the calculated states within 0.1 eV of the edge, the next band lies at least 0.66 eV higher at the same wavevector.", "The least direct gap is only 0.50 eV. Light masses often go nearly as that gap, and then share HSE06's error in it. Their mean at 300 K can be well above the mass at the edge itself.", "Holes at 300 K, from the DFT code's levels in HSE06, without spin–orbit coupling, which in r²SCAN hardly moves the levels near the edge. The sums are on a k-mesh of 13,824 points, which is filled where there are carriers. HSE06's levels were found at 61 distinct points, and give a gap of 0.50 eV. The holes lie in one valley at the zone-boundary point k = (0, 1, 0).", "Over all their valleys, the conductivity mass is 0.15 mₑ along a, 0.50 along b and 2.32 along c, with a harmonic mean of 0.32. Within the layers the mass runs from 0.15 mₑ along a to 2.32 along c, with a harmonic mean of 0.28. The density-of-states mass is 0.54 mₑ, and so the complexity factor is 2.1, which is that mass over the conductivity mass's harmonic mean in all three directions, both unrounded, to the power 3/2. Among the calculated states within 0.1 eV of the edge, the next band lies at least 1.34 eV lower at the same wavevector.", "The remaining notes are on the crystal's structure and ground state.", "The ground state's bands, in r²SCAN+rVV10, touch or overlap only slightly, and that functional can close a real gap."], "on_the_method": {"known_error": "We have no test on so narrow a gap, and in our tests on 15 crystals without moments and with gaps over 1 eV, HSE06's electron masses were typically 10% from the measured ones, while holes' are less sure."}}, "run_times": {"this_property": ["HSE06 single point with band energies, 21 runs (6 atoms, 100 k-points): from 10 s (bands at 1 k-point) to 18 s (bands at 13 k-points) on 16 vCPUs, summing to 4.4 min.", "r²SCAN single point with band energies, 2 runs (6 atoms, 50 k-points, bands at 55 k-points): 4 to 5 s each on 4 vCPUs (AMD EPYC).", "r²SCAN+SOC single point with band energies, 2 runs (6 atoms, 50 k-points, bands at 55 k-points): 11 to 13 s each on 16 vCPUs (AMD EPYC).", "Together these used 77 vCPU-minutes."]}}